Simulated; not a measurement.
{"series": "A molecule breaks one of a surface atom's bonds (the etchant: H₂O; the surface: amorphous Si₃N₄ with 4.3 NH₂ and 4.3 NH per nm²; the site: 2; the bond: to *NH (a back bond); the atom's end groups: (OH); the atom's bonds to the solid: 3)", "what_changes": "the proton's relay", "about": "These values are gathered from the members' own records, and the series may have further members that aren't given here. A pair of members is compared in the methods that have both. The methods disagree on it if two put it in opposite orders, each by more than any stated margin, and it's otherwise too close to tell if one is within that margin. Signs are counted likewise. A percentage is null where the mean size is within the margin. Agreement between methods doesn't show that they're right.", "quantities": [{"quantity": "the adsorption energy, in eV", "methods_and_checks": ["Plane-wave PAW DFT on slabs in VASP 6.6.1, with no zero-point terms. A learned potential proposed the structures, r²SCAN+rVV10 converged them, and any other method is a single point on those. Where 17 saddles from the same search were set against experiments, mostly for small molecules on silicon and metals, r²SCAN+rVV10's energy from the gas was off by 0.38 eV on average (70% of their mean size), and too low in 16. Against seven measured activation energies of eliminations from silanes, halodisilanes and germanes in the gas, r²SCAN+rVV10 with zero-point terms was off by 0.18 eV on average (8%), and missed our mark on the changes between like reactions (0.28 eV off, or about 100% of their mean size). On those molecules ωB97M-V (7%) and CCSD(T) (5%) met our marks. The highest step of one atom's removal didn't predict the measured activation energies of eight whole etches of Si and SiO₂, and missed our mark. Three of those, all by halogens or their atoms, had a stage for which no path to a stable product was found, and the other five were off by 0.8 eV on average (about 80%). These checks, and any counts of repeated searches, are from calculations in our DFT code, another code. The quickest 26 of 28 steps that were searched afresh in both codes had the same sort of outcome, though in one a search found only a part of the path. Their r²SCAN+rVV10 barriers and other energies differed by a mean 0.018 eV (under 2%), and by at most 0.05 eV but for two reaction energies (0.13 and 0.28 eV), whose searches probably found different products. The other 2 weren't compared. RPBE has no dispersion term, so can put a state that dispersion binds, as it does a large adsorbed molecule, far too high. The methods' agreement is therefore also counted without it."], "members": [{"member": "H₂O", "note": "Its own record lists a doubt. The bond may stay as a dative one, so this is an addition across it.", "r²SCAN+rVV10": -1.42, "HSE06-D3(BJ)": -1.32, "rev-vdW-DF2": -1.32, "RPBE": -0.54}, {"member": "a group of the surface", "note": "Its own record lists a doubt. The bond may stay as a dative one, so this is an addition across it.", "r²SCAN+rVV10": -0.76, "HSE06-D3(BJ)": -0.75, "rev-vdW-DF2": -0.71, "RPBE": -0.29}, {"member": "none", "note": "Its own record lists a doubt. The bond may stay as a dative one, so this is an addition across it.", "r²SCAN+rVV10": -0.74, "HSE06-D3(BJ)": -0.7, "rev-vdW-DF2": -0.68, "RPBE": -0.24}], "agreement": {"margin": 0.03, "all methods but RPBE": {"on_each_member's_sign": {"agree": 3, "disagree": 0}, "on_each_pair's_order": {"agree": 2, "disagree": 0, "too_close_to_tell": 1}}, "all methods": {"on_each_member's_sign": {"agree": 3, "disagree": 0}, "on_each_pair's_order": {"agree": 2, "disagree": 0, "too_close_to_tell": 1}}, "HSE06-D3(BJ) against r²SCAN+rVV10": {"on_each_member's_sign": {"agree": 3, "disagree": 0}, "on_each_pair's_order": {"agree": 2, "disagree": 0, "too_close_to_tell": 1}, "mean_difference": 0.05, "mean_absolute_difference_as_percent_of_the_mean_size": 5.1, "mean_absolute_difference_in_changes_between_members_as_percent_of_their_mean_size": 13.2}, "rev-vdW-DF2 against r²SCAN+rVV10": {"on_each_member's_sign": {"agree": 3, "disagree": 0}, "on_each_pair's_order": {"agree": 2, "disagree": 0, "too_close_to_tell": 1}, "mean_difference": 0.07, "mean_absolute_difference_as_percent_of_the_mean_size": 7.2, "mean_absolute_difference_in_changes_between_members_as_percent_of_their_mean_size": 7.4}, "RPBE against r²SCAN+rVV10": {"on_each_member's_sign": {"agree": 3, "disagree": 0}, "on_each_pair's_order": {"agree": 2, "disagree": 0, "too_close_to_tell": 1}, "mean_difference": 0.617, "mean_absolute_difference_as_percent_of_the_mean_size": 63.4, "mean_absolute_difference_in_changes_between_members_as_percent_of_their_mean_size": 60.3}}}]}